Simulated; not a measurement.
{"formula": "Ag2ZnSnTe2S2", "space_group": "Fmm2", "property": "surface energy and work function", "of": {"face": "(1 1 1)", "terminations": ["Te, with Sn at 0.75 Å beneath it as cut", "Ag, with S at 0.77 Å and Zn at 1.55 Å beneath it as cut"]}, "method": {"name": "r²SCAN+rVV10 on a slab", "program": "dft", "known_error": "In our r²SCAN tests, work functions were 0.2 eV too low on average and up to 0.7 (37 faces of 16 crystals), and five elements' mean surface energies within 21% of measurement; compounds' are untested."}, "notes": ["The surface stress is rough: in our test on one face of a metal, it went from 0.8 to 1.9 N/m with the mesh and the thickness.", "The cut breaks 2.5 Ag–S (2.51 Å), 2.5 Ag–Te (2.79 Å), 2.5 Sn–S (2.49 Å) and 2.5 Zn–Te (2.64 Å) bonds per nm², for the two new faces together.", "The slab's two sides differ, so its energy and stress are their means, and any pair of numbers is in the order of the terminations.", "The slab is bare and stoichiometric. A learned potential (PET-OMat) chose its cut and starting positions, from which r²SCAN+rVV10 relaxed it, with its middle held. A reconstruction may have been missed, and no other thickness was tried.", "The values leave out spin–orbit coupling.", "The remaining notes are on the crystal's structure and ground state.", "r²SCAN+rVV10 puts Cu's and Ag's filled d levels too high, so such a compound's gap is typically 0.6 to 1.1 eV too narrow, and can close."], "caution": "Some of these results are doubtful; see the notes after them.", "values": {"mean_surface_energy_J_per_m2": 0.45, "work_function_eV": null, "mean_tensile_surface_stress_averaged_over_directions_N_per_m": 0.1, "outer_atoms_move_out_from_slab_middle_A": [{"Te": -0.56}, {"Ag": -1.0}]}, "structure": {"cell": {"a": 8.039, "b": 8.58, "c": 12.425}, "sites": [["Ag", "8b", 0.25, 0.25, 0], ["Zn", "4a", 0, 0, 0.2076], ["Sn", "4a", 0, 0, 0.7222], ["Te", "8c", 0, 0.2347, 0.3451], ["S", "8d", 0.2492, 0, 0.1051]], "relaxed_in": "r²SCAN+rVV10", "starting_structure": "a calculated one from the Open Quantum Materials Database", "slab": {"atoms": 24, "thickness_A": 15.9, "surface_cell": {"a": 5.88, "b": 7.4, "gamma": 111.8}}}, "ground_state": {"method": "r²SCAN+rVV10", "program": "dft", "energy_above_hull_meV_per_atom": 114, "magnetic_order": "none"}, "notes_on_the_results": {"notes": ["The crystal has next to no gap, but the slab has one of 0.69 eV, and its Fermi level is taken at the middle of that. So its levels are unreliable, and aren't given as values.", "Relaxing forms new Te–Te bonds of 2.82 Å.", "It moves Te atoms by up to 1.5 Å, so the values are of a face that has rearranged, and may no longer end as it was cut.", "Another cut of this face gives 0.49 J/m², as the mean of its two sides."]}, "run_times": {"this_property": ["The learned potential PET-OMat, first guess at the structure, which DFT may not use (8 atoms): 7 s on 4 vCPUs (Intel Xeon).", "The learned potential PET-OMat, screening and relaxations of candidate slabs, 3 runs (at most 112 atoms): from 75 s (1 face) to 6.3 min (13 faces) on 16 vCPUs (AMD EPYC), summing to 9.3 min.", "r²SCAN+rVV10 relaxation in a fixed cell, 5 runs (cell with vacuum): from 50 s (24 atoms, 25 k-points, 6 steps) to 6.0 min (48 atoms, 28 k-points, 10 steps) on 16 vCPUs (AMD EPYC), summing to 14 min.", "r²SCAN+rVV10 single point, 4 runs: from 73 s (8 atoms, 1,100 k-points) to 3.1 min (8 atoms, 1,040 k-points) on 4 vCPUs, summing to 7.5 min.", "r²SCAN+rVV10 single point, 6 runs: from 73 s (24 atoms, 100 k-points, cell with vacuum) to 3.0 min (48 atoms, 50 k-points, cell with vacuum) on 16 vCPUs (AMD EPYC), summing to 12 min.", "r²SCAN+rVV10 single point with band energies, 2 runs (cell with vacuum): 2.1 min (24 atoms, 80 k-points, bands at 29 k-points) and 4.1 min (48 atoms, 40 k-points, bands at 22 k-points) on 16 vCPUs (AMD EPYC).", "Together these used 12 vCPU-hours.", "These runs were for 5 cuts of its faces together."]}}